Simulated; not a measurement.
{"formula": "NaAg2Cl5", "space_group": "Cmcm", "property": "relaxed structure and formation energy", "method": {"name": "r²SCAN+rVV10", "program": "dft", "known_error": "On compounds with a large volume per atom in our tests, it missed measured formation enthalpies by 0.06 eV per atom and volumes by 1.7% on average. Its competing phases and elements may have used any of our builds. Put on one zero, their energies agreed within 0.13 meV per atom in nine of ten, but about one magnetic run in fifty ended in another state."}, "notes": ["A learned potential took the relaxation's first steps, and DFT finished it. No distortion of lower symmetry was looked for, except any that an order of spins or orbitals brings, so the crystal may be unstable against one.", "The hull is built from a list of measured and predicted phases of these elements, in the same method. Most of those were relaxed by a learned potential and then loosely by DFT, which in a few left the potential's cell as it was.", "In our tests the cohesive energies of 22 transition metals missed by 0.4 eV per atom on average, and a compound carries its elements' errors in proportion.", "A label such as Cl1 counts that element's sites, in the structure's order.", "The formation energy is relative to bcc Na, fcc Ag and Cl₂ molecules.", "Our list of phases has no other structure of this formula, so none was compared.", "r²SCAN+rVV10 can choose the wrong magnetic order, or give one to a crystal that really has none."], "caution": "Some of these results are doubtful; see the notes after them.", "values": {"formation_energy_eV_per_atom": -0.917, "energy_above_hull_meV_per_atom": 52, "cohesive_energy_eV_per_atom": 2.67, "band_gap_eV": 0.31, "gap_is_direct": false, "least_direct_gap_eV": 0.44, "density_g_per_cm3": 3.44, "volume_Å3_per_atom": 25.12, "magnetic_order": "antiferromagnetic", "kind_of_order_is_decided_in_this_method": true, "net_moment_μB_per_formula_unit": 0.0, "dimensions_of_bonding": 3, "is_polar": false, "nearest_neighbours_Å": {"Ag–Cl": 2.43, "Na–Cl": 2.73}, "neighbours": {"Na": "6 Cl (2 at 2.73, 2 at 2.82 and 2 at 2.93 Å)", "Ag": "6 Cl (4 at 2.43 to 2.50 and 2 at 2.94 Å) [AgCl₆ octahedron, uneven bonds, angles 82 to 97°]", "Cl1": "2 Ag at 2.50 Å (139° apart) and 2 Na at 2.93 Å", "Cl2": "2 Ag at 2.47 Å (98° apart) and 1 Na at 2.82 Å", "Cl3": "3 Ag (1 at 2.43 and 2 at 2.94 Å) and 1 Na at 2.73 Å"}, "shortest_distances_of_other_pairs_Å": {"Ag–Ag": 3.74, "Na–Ag": 3.87}, "lowest_mixture_of_other_formulas": [{"formula": "NaAgCl3", "space_group": "P2_1/c", "share_of_atoms": 0.625, "formation_energy_eV_per_atom": -1.205, "structure_is_by_analogy": true}, {"formula": "Ag3Cl5", "space_group": "C2/m", "share_of_atoms": 0.333, "formation_energy_eV_per_atom": -0.621, "structure_is_by_analogy": true}, {"formula": "Cl2", "space_group": "Cmce", "share_of_atoms": 0.042, "formation_energy_eV_per_atom": -0.207, "structure_is_from": "the Materials Project"}], "energy_above_that_mixture_meV_per_atom": 52}, "structure": {"cell": {"a": 5.865, "b": 11.344, "c": 12.084}, "sites": [["Na", "4c", 0, 0.2615, 0.25], ["Ag", "8f", 0, 0.1533, 0.5563], ["Cl", "4c", 0, 0.769, 0.25], ["Cl", "8f", 0, 0.0521, 0.1245], ["Cl", "8f", 0, 0.343, 0.0375]], "relaxed_in": "r²SCAN+rVV10", "before_relaxation": {"source": "a calculated one from the Alexandria database", "space_group": "Cmcm", "cell": {"a": 6.16, "b": 12.048, "c": 12.188}, "sites": [["Na", "4c", 0, 0.2484, 0.25], ["Ag", "8f", 0, 0.1491, 0.5565], ["Cl", "4c", 0, 0.7804, 0.25], ["Cl", "8f", 0, 0.0467, 0.1219], ["Cl", "8f", 0, 0.3276, 0.0379]]}}, "notes_on_the_results": {"notes": ["Through its 6 Cl, Na shares edges with 6 Ag, and corners with 2 Na (Na–Cl–Na 177°) and 2 Ag. Through its 6 Cl, Ag shares edges with 3 Na and 3 Ag, and corners with 1 Na and 3 Ag (Ag–Cl–Ag 139 to 171°).", "The band gap is indirect, from the zone-boundary point k = (0.5, 0.5, 0) to a point near k = (0, 0.96, 0.46). The least direct gap lies at a point near k = (0.5, 0.48, 0.32). Here k is in the reciprocal axes of the conventional cell.", "In r²SCAN+rVV10, a gap as narrow as this crystal's is often half the real one, or less."]}, "run_times": {"relaxation_and_ground_state": ["The learned potential PET-MAD, first guess at the structure, which DFT may not use (16 atoms): 14 s on 4 vCPUs (AMD EPYC).", "r²SCAN+rVV10 single point, 6 runs (16 atoms): from 14 s (48 k-points, light settings) to 45 s (30 k-points, spin-polarised, light settings) on 4 vCPUs, summing to 2.5 min.", "r²SCAN+rVV10 single point, 15 runs: from 6 s (16 atoms, 128 k-points) to 33 s (32 atoms, 24 k-points, spin-polarised, light settings) on 16 vCPUs, summing to 4.0 min.", "r²SCAN+rVV10 relaxation, 3 runs: from 9 s (16 atoms, 48 k-points, 7 steps) to 32 s (16 atoms, 48 k-points, spin-polarised, 5 steps) on 16 vCPUs, summing to 69 s.", "r²SCAN+rVV10 single point with band energies, 6 runs (16 atoms, 144 k-points, spin-polarised): from 17 s (bands at 19 k-points) to 58 s (bands at 96 k-points) on 16 vCPUs, summing to 3.1 min.", "Together these used 2.4 vCPU-hours."]}}